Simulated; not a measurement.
{"series": "Capture at the levels of Be_Ga–Mg_Ga in wurtzite GaN", "what_changes": "the charge", "about": "These values are gathered from the members' own records, and the series may have further members that aren't given here. A pair of members is compared in the methods that have both. The methods disagree on it if two put it in opposite orders, each by more than any stated margin, and it's otherwise too close to tell if one is within that margin. Signs are counted likewise. A percentage is null where the mean size is within the margin. Agreement between methods doesn't show that they're right.", "quantities": [{"quantity": "the level above the valence band, in eV", "methods_and_checks": ["DFT, in supercells of 120 to 224 sites, with the screened hybrid HSE06, r²SCAN with 1/ε∞ of exact exchange (DD-r²SCAN), the middle-range hybrid HISS and plain r²SCAN. Each has its own band edges and its own curves, along the line between the two charges' minima. A small v is a vacancy. HSE06's levels passed their lab check, missing 55 measured ones, mostly in Si, Ge and GaN, by 0.13 eV on average (10% of the gap), while HISS's and r²SCAN's failed it. HSE06's differences within a host missed by 0.14 eV, nearly their own mean size, its only three in oxides were about 0.4 eV too shallow, and no gate oxide or silicon nitride was checked."], "members": [{"member": "(+1/0)", "note": "0 is never the stable charge. Its own record has further notes. It's outside the gap in r²SCAN.", "DD-r²SCAN": 0.68, "HISS": 0.85, "r²SCAN": -0.1}, {"member": "(0/-1)", "note": "0 is never the stable charge. Its own record has further notes. It's outside the gap in r²SCAN.", "HSE06": 0.31, "DD-r²SCAN": 0.29, "HISS": 0.58, "r²SCAN": -0.54}, {"member": "(-1/-2)", "note": "Its own record has further notes.", "HSE06": 0.93, "DD-r²SCAN": 1.2, "HISS": 1.31, "r²SCAN": 0.55}]}, {"quantity": "the mean of the two charges' relaxation energies, in eV", "methods_and_checks": ["DFT, in supercells of 120 to 224 sites, with the screened hybrid HSE06, r²SCAN with 1/ε∞ of exact exchange (DD-r²SCAN), the middle-range hybrid HISS and plain r²SCAN. Each has its own band edges and its own curves, along the line between the two charges' minima. A small v is a vacancy. These missed their lab check: 20 in HSE06, mostly in GaN, were too large by 0.17 eV on average (53% of their mean), as an offset and not a factor, though changes within a host were good to 28%."], "members": [{"member": "(+1/0)", "note": "0 is never the stable charge. Its own record has further notes. HSE06's, DD-r²SCAN's and r²SCAN's rest on an extended curve.", "HSE06": 1.09, "DD-r²SCAN": 1.15, "HISS": 1.25}, {"member": "(0/-1)", "note": "0 is never the stable charge. Its own record has further notes. HSE06's, HISS's and r²SCAN's rest on an extended curve. In HSE06 and DD-r²SCAN the relaxation energy of Be_Ga–Mg_Ga(0) is from a calculated point that the curves leave out, where the carrier has partly spread.", "HSE06": 2.06, "DD-r²SCAN": 2.05, "HISS": 2.58}, {"member": "(-1/-2)", "note": "Its own record has further notes. HSE06's, DD-r²SCAN's and r²SCAN's rest on an extended curve.", "HSE06": 0.59, "DD-r²SCAN": 0.66, "HISS": 0.82, "r²SCAN": 0.25}]}, {"quantity": "the classical barrier to capturing an electron, in eV, where the level is in the gap and the curves give one under 2.5", "methods_and_checks": ["DFT, in supercells of 120 to 224 sites, with the screened hybrid HSE06, r²SCAN with 1/ε∞ of exact exchange (DD-r²SCAN), the middle-range hybrid HISS and plain r²SCAN. Each has its own band edges and its own curves, along the line between the two charges' minima. A small v is a vacancy. These missed their lab check: half of 16 in HSE06 were 0.12 to 2.3 eV where the measured activation energy is under 0.09, so a high one doesn't show that the real capture is slow."], "members": [{"member": "(+1/0)", "note": "0 is never the stable charge. Its own record has further notes."}, {"member": "(0/-1)", "note": "0 is never the stable charge. Its own record has further notes. HSE06's and DD-r²SCAN's rest on an extended curve. In HISS the carrier moves to other atoms on the way to the conduction band, and the curves follow it.", "HSE06": 0.06, "DD-r²SCAN": 0.01, "HISS": 0.02}, {"member": "(-1/-2)", "note": "Its own record has further notes."}]}, {"quantity": "the classical barrier to capturing a hole, in eV, where the level is in the gap and the curves give one under 2.5", "methods_and_checks": ["DFT, in supercells of 120 to 224 sites, with the screened hybrid HSE06, r²SCAN with 1/ε∞ of exact exchange (DD-r²SCAN), the middle-range hybrid HISS and plain r²SCAN. Each has its own band edges and its own curves, along the line between the two charges' minima. A small v is a vacancy. These missed their lab check: half of 16 in HSE06 were 0.12 to 2.3 eV where the measured activation energy is under 0.09, so a high one doesn't show that the real capture is slow."], "members": [{"member": "(+1/0)", "note": "0 is never the stable charge. Its own record has further notes. DD-r²SCAN's rests on an extended curve.", "HSE06": 0.09, "DD-r²SCAN": 0.05, "HISS": 0.04}, {"member": "(0/-1)", "note": "0 is never the stable charge. Its own record has further notes. HSE06's and DD-r²SCAN's rest on an extended curve."}, {"member": "(-1/-2)", "note": "Its own record has further notes. HSE06's, DD-r²SCAN's, HISS's and r²SCAN's rest on an extended curve."}]}]}